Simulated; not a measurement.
{"formula": "MoSeS", "space_group": "P-3m1", "property": "point defect", "of": {"defect": "S vacancy"}, "method": {"name": "DD-RSH-CAM supercell at one k-point, with the atoms held where r²SCAN+rVV10 left them after a search in PBEsol, and corrected for its size", "program": "VASP 6.6.1, with our DFT code for the band gap and the permittivities, and pydefect 0.10.1 for the correction", "known_error": "Seven anion vacancies' levels were 0.2 eV from measured ones on average."}, "notes": ["Charges from +2 to −2 were calculated, in a supercell of 54 atoms whose images lie 9.7 Å apart. There, at one mean-value k-point, away from Γ, VASP relaxed nine defect structures with PBEsol, and then, with r²SCAN+rVV10, the best at each charge that the defect held. A relaxation stops, often at its first step in the second functional, once it is predicted to gain under 4 meV more in the first or 8 meV in the second, and that gain is counted. One that runs out of steps may have up to 50 meV left. The size correction (after Kumagai and Oba) uses a static permittivity of 6.1 to 15.8 by axis.", "VASP then ran DD-RSH-CAM on three of the defect's structures and on the perfect cell, with the atoms held. Those are the states that were stable in r²SCAN or might become so, and the hybrid hasn't tested any other charge. The valence-band top is the perfect cell's highest level, moved by r²SCAN's step from its k-point to the true top, and the gap of 1.3 eV is DD-RSH-CAM's by our DFT code. DD-RSH-CAM's share of exact exchange falls from 100% at short range to 8% at long range, which is the inverse of the crystal's electronic permittivity, and is half way between at 0.4 Å. Where a band edge is made of d levels whose shell isn't full, DD-RSH-CAM's gap can be far too wide: by 1 to 3 eV in the monoxides from MnO to NiO (Liu et al., 2020, J. Phys.: Condens. Matter 32, 015502). In our tests it is 0.7 eV too wide in TiO₂, whose shell is empty, and in LiCoO₂, whose cobalt has no moment, it is 6.5 eV where HSE06 gives 4.2."], "caution": "The crystal's structure or ground state is in some doubt; see the notes after the results.", "structure": {"cell": {"a": 3.241, "c": 12.871}, "sites": [["Mo", "2c", 0, 0, 0.2375], ["Se", "2d", "1/3", "2/3", 0.3688], ["S", "2d", "1/3", "2/3", 0.1193]], "relaxed_in": "r²SCAN+rVV10", "starting_structure": "a calculated one from the Materials Project"}, "values": {"host_band_gap_eV": 1.27, "stable_charges": [0, -1], "transition_levels": [{"charges": "0/-1", "above_valence_band_eV": 0.84, "below_conduction_band_eV": 0.44}]}, "ground_state": {"method": "r²SCAN+rVV10", "program": "our DFT code", "energy_above_hull_meV_per_atom": 16, "magnetic_order": "none"}, "notes_on_the_results": {"notes": ["As the Fermi level rises through the gap, the defect's charge goes from 0 to −1. (0/−1) lies 0.84 eV above the valence-band top and 0.44 eV below the conduction-band bottom. No positive state was found to be stable in the gap.", "Counting from the valence-band top, the study from r²SCAN+rVV10's energies, in HSE06's gap of 1.3 eV, has (0/−1) at 0.94 eV. That puts (0/−1) 0.36 eV below HSE06's conduction-band bottom.", "At a charge of 0, its 3 nearest Mo (at first 2.41 Å away) move about 0.05 Å inwards. At a charge of −1, with one unpaired electron and 82% of the atoms' spin on three Mo, its 3 nearest Mo (at first 2.41 Å away) move by under 0.05 Å on average.", "The remaining notes are on the crystal's structure and ground state.", "At its size, the gap in r²SCAN+rVV10 is typically 20 to 40% too narrow, by our tests, and can be under half the real one."]}, "run_times": {"this_property": ["Our DFT code, r²SCAN DFPT permittivity and Born charges with their ground state (6 atoms, 225 k-points, further k-points of its own for the field's response): 40 s on 4 vCPUs (Intel Xeon).", "Our DFT code, RPA@r²SCAN dielectric matrix at one q-point with its ground state (6 atoms, 9 k-points, 1,051 empty bands, 150 eV screening cutoff): 7 s on 16 vCPUs (AMD EPYC).", "Our DFT code, DD-RSH-CAM single point, 2 runs (6 atoms, 225 k-points): 22 to 32 s each on 16 vCPUs.", "Our DFT code, DD-RSH-CAM's screened stand-in single point with band energies (6 atoms, 225 k-points, bands at 3 k-points): 82 s on 16 vCPUs (Intel Xeon).", "Our DFT code, r²SCAN single point, 2 runs (6 atoms): 4 s (98 k-points) and 16 s (432 k-points) on 4 vCPUs.", "Our DFT code, r²SCAN single point with band energies, 4 runs (6 atoms, 225 k-points): from 3 s (bands at 21 k-points) to 8 s (bands at 31 k-points) on 4 vCPUs, summing to 25 s.", "Our DFT code, HSE06 single point with band energies (6 atoms, 225 k-points, bands at 3 k-points): 1.7 min on 16 vCPUs (Intel Xeon).", "Our DFT code, HSE06 single point (6 atoms, 225 k-points): 18 s on 16 vCPUs (AMD EPYC).", "Our DFT code, r²SCAN DFPT Γ-point phonons, permittivity and Born charges with their ground state (6 atoms, 225 k-points, further k-points of its own for the field's response): 49 s on 4 vCPUs (Intel Xeon 6975P-C).", "pydefect, finite-size charge corrections, 11 runs: 2 to 4 s each on 4 vCPUs, summing to 34 s.", "Its runs, timed or not, include those on the perfect crystal, and the semilocal search for the defect's structures."]}}